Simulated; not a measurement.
{"formula": "La2PdIn2", "space_group": "C2/m", "property": "relaxed structure and formation energy", "method": {"name": "r²SCAN", "program": "dft", "known_error": "On alloys and other crystals with few anions or none in our tests, it missed measured formation enthalpies by 0.05 eV per atom and volumes by 1.5% on average. Its competing phases and elements may have used any of our builds. Put on one zero, their energies agreed within 0.13 meV per atom in nine of ten, but about one magnetic run in fifty ended in another state."}, "notes": ["DFT took every step of the relaxation. No distortion of lower symmetry was looked for, except any that an order of spins or orbitals brings, so the crystal may be unstable against one.", "The hull is built from a list of measured and predicted phases of these elements, in the same method. Most of those were relaxed by a learned potential and then loosely by DFT, which in a few left the potential's cell as it was.", "In our tests the cohesive energies of 22 transition metals missed by 0.4 eV per atom on average, and a compound carries its elements' errors in proportion.", "The states at the Fermi level are averaged over about 0.1 eV.", "A label such as La1 counts that element's sites, in the structure's order.", "The formation energy is relative to double hcp La, fcc Pd (ferromagnetic in r²SCAN, unlike the real metal; the moments lower that metal by about 10 meV per Pd atom) and tetragonal In.", "Our list of phases has no other structure of this formula, so none was compared."], "caution": "Some of these results are doubtful; see the notes after them.", "values": {"formation_energy_eV_per_atom": -0.717, "energy_above_hull_meV_per_atom": 84, "cohesive_energy_eV_per_atom": 4.07, "band_gap_eV": 0.0, "states_at_fermi_level_per_eV_per_atom": 0.66, "unenhanced_sommerfeld_coefficient_mJ_per_K2_per_mol_of_atoms": 1.56, "density_g_per_cm3": 7.03, "volume_Å3_per_atom": 29.01, "magnetic_order": "none", "dimensions_of_bonding": 3, "is_polar": false, "nearest_neighbours_Å": {"Pd–In": 2.73, "La–Pd": 3.01}, "neighbours": {"La1": "2 Pd at 3.05 Å (83° apart) and 7 In (4 at 3.49, 1 at 3.52 and 2 at 3.53 Å)", "La2": "2 Pd at 3.01 Å (84° apart) and 6 In at 3.34 to 3.46 Å", "Pd": "3 In (2 at 2.73 and 1 at 2.84 Å) and 4 La (2 at 3.01 and 2 at 3.05 Å)", "In1": "2 Pd at 2.73 Å, 1 In at 2.82 Å and 6 La at 3.34 to 3.53 Å", "In2": "1 Pd at 2.84 Å, 1 In at 3.13 Å and 7 La at 3.41 to 3.49 Å"}, "lowest_mixture_of_other_formulas": [{"formula": "La11Pd4In9", "space_group": "Cmmm", "share_of_atoms": 0.48, "formation_energy_eV_per_atom": -0.775, "structure_is_from": "OQMD"}, {"formula": "LaPdIn", "space_group": "P-62m", "share_of_atoms": 0.36, "formation_energy_eV_per_atom": -0.886, "structure_is_from": "OQMD"}, {"formula": "La3In5", "space_group": "Cmcm", "share_of_atoms": 0.16, "formation_energy_eV_per_atom": -0.686, "structure_is_by_analogy": true}], "energy_above_that_mixture_meV_per_atom": 84, "lower_form_from_a_second_start": {"space_group": "C2/m", "cell": {"a": 11.132, "b": 4.731, "c": 11.596, "beta": 114.21}, "sites": [["La", "4i", -0.0049, 0, 0.33], ["La", "4i", 0.1826, 0, 0.1186], ["Pd", "4i", 0.2825, 0, 0.6706], ["In", "4i", 0.3346, 0, 0.4472], ["In", "4i", 0.4739, 0, 0.1159]]}}, "structure": {"cell": {"a": 12.467, "b": 4.052, "c": 13.075, "beta": 118.54}, "sites": [["La", "4i", 0.0745, 0, 0.3538], ["La", "4i", 0.2073, 0, 0.1183], ["Pd", "4i", 0.2804, 0, 0.7056], ["In", "4i", 0.3792, 0, 0.4074], ["In", "4i", 0.4768, 0, 0.1076]], "relaxed_in": "r²SCAN", "before_relaxation": {"source": "a calculated one from the Alexandria database", "space_group": "C2/m", "cell": {"a": 12.497, "b": 4.054, "c": 13.024, "beta": 117.97}, "sites": [["La", "4i", 0.0752, 0, 0.3549], ["La", "4i", 0.2065, 0, 0.1171], ["Pd", "4i", 0.2816, 0, 0.7054], ["In", "4i", 0.3801, 0, 0.4055], ["In", "4i", 0.4755, 0, 0.1085]]}}, "notes_on_the_results": {"notes": ["Started from a learned potential's guess instead, DFT relaxes the crystal into another form, with space group C2/m and 27.85 Å³ per atom, which is 6 meV per atom lower, and which the energy above the hull doesn't count.", "Neighbours in that form: La1 has 3 Pd (1 at 3.09 and 2 at 3.43 Å), 7 In at 3.37 to 3.55 Å and 2 La at 3.82 and 3.90 Å. La2 has 6 In (1 at 3.25, 2 at 3.31 and 3 at 3.48 Å), 2 Pd at 3.31 Å and 2 La at 3.82 and 3.86 Å. Pd has 4 In (2 at 2.78, 1 at 2.82 and 1 at 2.88 Å) and 5 La (1 at 3.09, 2 at 3.31 and 2 at 3.43 Å). In1 has 3 Pd (2 at 2.78 and 1 at 2.88 Å), 3 In (1 at 3.37 and 2 at 3.54 Å) and 6 La at 3.44 to 3.55 Å. In2 has 1 Pd at 2.82 Å, 1 In at 2.97 Å and 7 La at 3.25 to 3.48 Å.", "The other values and the later notes are of the crystal, and not of that form.", "No lower state came from starting with parallel or opposed spins."]}, "run_times": {"relaxation_and_ground_state": ["The learned potential PET-MAD, first guess at the structure, which DFT may not use (10 atoms): 20 s on 4 vCPUs (AMD EPYC).", "r²SCAN single point, 10 runs (10 atoms): from 24 s (180 k-points, light settings) to 80 s (36 k-points, spin-polarised) on 4 vCPUs (Intel Xeon), summing to 5.7 min.", "r²SCAN single point, 24 runs: from 7 s (10 atoms, 128 k-points, spin-polarised, light settings) to 90 s (20 atoms, 72 k-points, spin-polarised, light settings) on 16 vCPUs, summing to 13 min.", "r²SCAN relaxation, 4 runs (10 atoms): from 19 s (54 k-points, 4 steps) to 58 s (320 k-points, 6 steps) on 16 vCPUs (Intel Xeon), summing to 2.2 min.", "r²SCAN single point with band energies (10 atoms, 180 k-points, bands at 232 k-points): 58 s on 16 vCPUs (Intel Xeon).", "Together these used 4.7 vCPU-hours."]}}